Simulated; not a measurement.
{"formula": "Zr2TaNbGe2", "space_group": "Immm", "property": "optical response and colour of a metal", "method": {"name": "r²SCAN", "program": "dft", "known_error": "In our tests on 21 metals, its reflectance near 633 nm missed the measured one by 4 percentage points in the median, but by 19 to 28 in copper, TiN and AuAl₂, and in an earlier test by 38 in VN."}, "notes": ["The spectrum is that of independent particles, without local fields or spin–orbit coupling. The free electrons' damping isn't calculated, but taken as 0.1 eV. The transitions between bands are smeared by 0.1 eV, and their lifetimes, which would smooth peaks and dips, are left out.", "A reflectance is a flat surface's at normal incidence, and the colour is that of its mirror reflection in daylight. They and ε are means over polarisations. The film is free-standing and has that mean ε, and the sunlight is AM1.5G. The sphere is far smaller than the wavelength, and a value for a range is a mean over photon energy.", "The lowest plasmon is taken as the first energy at which ε₁ rises through zero with an ε₂ under 2, or under 5 if that zero is sharp. The strongest peak of energy loss can lie far higher. Over 8 eV ε₁ often grazes zero, so the plasmon can be many eV wide, and another zero could have counted. Its energy hasn't been tested against measurement."], "structure": {"cell": {"a": 3.846, "b": 3.894, "c": 14.927}, "sites": [["Zr", "4i", 0, 0, 0.3234], ["Ta", "2b", 0, 0.5, 0.5], ["Nb", "2d", 0.5, 0, 0.5], ["Ge", "4i", 0, 0, 0.1345]], "relaxed_in": "r²SCAN", "starting_structure": "a calculated one from the Open Quantum Materials Database"}, "values": {"unscreened_plasma_energy_of_free_electrons_eV": 4.34, "least_unscreened_plasma_energy_over_polarisations_eV": 3.49, "polarisation_of_plasmon_and_onset": "along b", "lowest_plasmon_eV": 18.55, "interband_onset_eV": null, "reflectance_percent": {"450 nm": 49, "550 nm": 57, "633 nm": 53, "650 nm": 53}, "permittivity_at_633_nm": {"ε1": 3.9, "ε2": 23}, "interband_ε2": {"0.5 eV": 36, "0.75 eV": 32, "1 eV": 33, "1.25 eV": 30, "1.5 eV": 26, "2 eV": 23, "3 eV": 15, "5 eV": 10}, "colour_CIELAB": {"L*": 79, "a*": -3, "b*": 6, "C*": 7}, "sunlight_absorbed_by_an_opaque_piece_percent": 43, "daylight_through_a_10_nm_film_percent": 20, "width_of_hyperbolic_range_eV": 0.0, "absorption_of_a_small_sphere_in_water_um2_per_um3": {"400 to 700 nm": 14, "700 to 1350 nm": 4.9}, "mean_interband_ε2_from_800_to_2500_nm": 31}, "ground_state": {"method": "r²SCAN", "program": "dft", "energy_above_hull_meV_per_atom": 0, "magnetic_order": "none"}, "notes_on_the_results": {"notes": ["The free electrons' plasma energy is 4.34 eV (4.7 along a, 4.8 along b and 3.5 along c). The plasmon is given for light polarised along b, where the crystal conducts best. That polarisation's ε₁ first rises through zero at 1.40 eV, but with an ε₂ of 25 that is too damped to count as a plasmon. The lowest zero that is sharp, or has little loss, is the plasmon at 18.55 eV.", "For light polarised along b, the ε₂ of the transitions between bands is already over 1 at 0.3 eV, the lowest energy that is looked at, so no onset is given. A clear window, in which it stays under 1 just above the plasmon, is looked for only where the plasmon lies under 5 eV.", "The absorption of a small sphere of it in water has no strong, clear peak between 0.5 and 5 eV, but rises to 44 μm² per μm³ by 5 eV. The sphere's plasmon needs ε₁ near −3.5 and a small ε₂.", "From 4.97 eV to 7.26 eV, ε₁ is negative for one polarisation and positive for another, and that is the widest of several such stretches. But to count as hyperbolic it has to be larger in size than ε₂ in both, and no such range is 0.05 eV wide. Within that stretch it comes nearest at 6.47 eV, where ε is −0.77 + 11i along a, −3.0 + 10i along b and 2.7 + 9.0i along c."]}, "run_times": {"this_property": ["r²SCAN single point with independent-particle optics (6 atoms, 512 k-points, 94 bands, k·p interpolation between the k-points): 73 s on 4 vCPUs (AMD EPYC)."]}}